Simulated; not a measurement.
{"formula": "Y3Au3Sb4", "space_group": "I-43d", "property": "surface energy and band edges", "of": {"face": "(1 1 0)", "termination": "half a plane of Sb, with YAu at 0.88 Å beneath it as cut"}, "method": {"name": "r²SCAN on a slab, with HSE06 for the band edges that are marked so", "program": "dft", "known_error": "In our tests on ten faces, ionisation energies were on average 0.4 eV off in HSE06 and 0.8 in r²SCAN, and up to 1.1 and 1.7 too low (MgO), and seven faces' affinities 0.3 and 0.4 eV off on average, and up to 0.9 and 1.2; the surface energy is untested."}, "notes": ["The band edges are the crystal's own, and leave out the face's states in the gap.", "The cut leaves half of one plane on each side, and a face that ends in a whole plane can have very different values.", "The cut breaks 17.3 Y–Sb (3.39 to 3.47 Å) and 5.8 Au–Sb (2.78 Å) bonds per nm², besides 5.8 Y–Au (3.03 Å) contacts, for the two new faces together.", "The slab is bare and stoichiometric. A learned potential (PET-OMat) chose its cut and starting positions, from which r²SCAN relaxed it, with its middle held. A reconstruction may have been missed.", "The values leave out spin–orbit coupling."], "caution": "The crystal's structure or ground state is in some doubt; see the notes after the results.", "values": {"surface_energy_J_per_m2": 0.97, "ionisation_energy_eV": 4.94, "electron_affinity_eV": 4.15, "ionisation_energy_hse06_eV": 5.07, "electron_affinity_hse06_eV": 4.1, "gap_at_face_eV": 0.29, "filled_surface_states_above_valence_top_eV": 0.28, "empty_surface_states_below_conduction_bottom_eV": 0.22, "tensile_surface_stress_averaged_over_directions_N_per_m": 1.7, "outer_atoms_move_out_from_slab_middle_A": {"Sb": 0.09}}, "structure": {"cell": {"a": 9.908}, "sites": [["Y", "12a", 0.375, 0, 0.25], ["Au", "12b", 0.875, 0, 0.25], ["Sb", "16c", 0.0867, 0.0867, 0.0867]], "relaxed_in": "r²SCAN", "starting_structure": "a measured one from the Crystallography Open Database", "slab": {"atoms": 60, "thickness_A": 21.0, "surface_cell": {"a": 8.58, "b": 8.58, "gamma": 109.5}}}, "ground_state": {"method": "r²SCAN", "program": "dft", "energy_above_hull_meV_per_atom": 0, "magnetic_order": "none"}, "notes_on_the_results": {"notes": ["Another cut of this face gives 0.97 J/m², as the mean of its two sides.", "The remaining notes are on the crystal's structure and ground state.", "Without spin–orbit coupling, a narrow gap in r²SCAN of a compound of Sb, Te, Hg or Tl can be too wide as well as too narrow."]}, "run_times": {"this_property": ["The learned potential PET-OMat, first guess at the structure, which DFT may not use (20 atoms): 9 s on 4 vCPUs (AMD EPYC).", "The learned potential PET-OMat, screening and relaxations of candidate slabs, 3 runs (at most 128 atoms): from 99 s (1 face) to 4.4 min (7 faces) on 16 vCPUs (AMD EPYC), summing to 7.7 min.", "r²SCAN single point, 26 runs: from 31 s (20 atoms, 72 k-points) to 6.2 min (100 atoms, 28 k-points, cell with vacuum) on 16 vCPUs (AMD EPYC), summing to 60 min.", "r²SCAN single point, 3 runs: from 46 s (20 atoms, 63 k-points) to 57 s (40 atoms, 4 k-points, cell with vacuum) on 4 vCPUs (AMD EPYC), summing to 2.7 min.", "r²SCAN relaxation in a fixed cell, 13 runs (cell with vacuum): from 53 s (40 atoms, 9 k-points, 7 steps) to 7.3 min (100 atoms, 15 k-points, 7 steps) on 16 vCPUs (AMD EPYC), summing to 43 min.", "HSE06 single point with band energies (20 atoms, 32 k-points, bands at 1 k-point): 1.8 min on 16 vCPUs (AMD EPYC).", "r²SCAN single point with band energies (20 atoms, 32 k-points, bands at 1 k-point): 14 s on 4 vCPUs (AMD EPYC).", "r²SCAN single point with band energies, 2 runs (cell with vacuum): 2.8 min (60 atoms, 16 k-points, bands at 20 k-points) and 4.2 min (100 atoms, 9 k-points, bands at 14 k-points) on 16 vCPUs (AMD EPYC).", "HSE06 single point, 5 runs (cell with vacuum): from 67 s (40 atoms, 4 k-points) to 9.3 min (60 atoms, 9 k-points) on 16 vCPUs (AMD EPYC), summing to 28 min.", "Together these used 39 vCPU-hours.", "These runs were for 6 cuts of its faces together."]}}